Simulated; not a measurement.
{"formula": "V3IrPt2", "space_group": "Imma", "property": "magnetocrystalline anisotropy and orbital moments", "method": {"name": "r²SCAN with spin–orbit coupling, in the projected form, by second variation, summed by tetrahedra, without the spins' canting", "program": "dft", "known_error": "On 20 ferromagnetic metals in our tests, given their measured structures and orders, it had the measured easy direction for 16 and the anisotropy constant within a factor of two for 10, but another order can reverse its sign. r²SCAN has no unique form for spins that can tilt. On 60 random magnets with small cells, in the DFT code but with smearing, older PAW data and coarser k-meshes, the spin–orbit part in its multicollinear form, which we trust less, differed from the projected form's by a median of 21%, and had the other sign for 6."}, "notes": ["With so heavy an element, second variation can be a third off a self-consistent result.", "The anisotropy is for 0 K, and includes the dipolar energy. We haven't tested the orbital moments against measurements.", "The remaining notes are on the crystal's structure and ground state.", "r²SCAN can give a metal moments that are too large, or that the real one lacks, and can choose the wrong order."], "values": {"anisotropy_constant_MJ_per_m3": 3.36, "anisotropy_energy_meV_per_magnetic_atom": 0.59, "easy_axis": "c", "hard_axis": "a", "direction_is_clear_of_the_k_point_error": true, "orbital_moments_μB": {"spins along c": {"V1": 0.013, "V2": 0.001, "Pt1": -0.006}, "spins along b": {"V1": 0.002, "V2": 0.007, "Pt1": 0.005}}}, "structure": {"cell": {"a": 3.843, "b": 7.59, "c": 11.521}, "sites": [["V", "4a", 0, 0, 0], ["V", "8h", 0, 0.0075, 0.3314], ["Ir", "4e", 0, 0.25, 0.1657], ["Pt", "4e", 0, 0.25, 0.5021], ["Pt", "4e", 0, 0.25, 0.8322]], "relaxed_in": "r²SCAN", "starting_structure": "a calculated one from the Alexandria database"}, "ground_state": {"method": "r²SCAN", "program": "dft", "energy_above_hull_meV_per_atom": 32, "magnetic_order": "ferrimagnetic", "kind_of_order_is_decided_in_this_method": false}, "notes_on_the_results": {"notes": ["In the calculated order, spins are parallel out to 2.69 Å, and opposed in all of the V1–V2 pairs at 2.73 Å and in none of the V2–V2 pairs at 3.68 Å. An element's sites are numbered as they come in the structure. The real crystal's pattern can be another.", "Spin–orbit coupling is added to the collinear state by second variation. In r²SCAN the spin moments within atomic spheres are V1 −1.21, V2 0.68 μB.", "The easiest direction is c. Spins along b cost 0.59 meV per magnetic atom more, and along a, the hardest, 0.80. The barrier between the first two is K = 3.36 MJ/m³, to within about 0.03 from the k-points and how they are summed.", "In meV per magnetic atom, the energy along b less that along c is made of +0.58 from spin–orbit coupling in second variation with smearing, +0.01 from removing the smearing and −0.01 from the dipolar fields between the atoms (without a sample's shape). Half the change in each element's spin–orbit energy is V −0.02, Ir +0.11, Pt +0.48. That splits what two elements cause together equally between them, and would add up to the first part if second order were exact.", "Orbital moments are means over a site's atoms, projected on orthogonalised (Löwdin) atomic orbitals, in second variation, and positive where parallel to the atom's spin.", "The dipolar part is summed over the spin density of the run without spin–orbit coupling. It leaves out each atom's field on itself, taking an atom to be all the points that lie nearest to it.", "In its projected form, r²SCAN sees the spin density only along the direction that is being tested, so a tilt of the spins away from that direction has no exchange field. Symmetry lets the spins cant when they lie along some of these directions. The projected form leaves out the energy of that canting, which can exceed the whole anisotropy, and reverse its sign.", "The finest k-mesh has 3,000 points. The directions' energies are summed on it by tetrahedra, which have no smearing but converge more slowly with the k-mesh. The density, the spin and orbital moments and the elements' shares have a Gaussian smearing of 0.1 eV. The PAW data and the cutoff, of 627 eV, are the defaults of the DFT code."]}, "run_times": {"this_property": ["r²SCAN single point (12 atoms, 375 k-points, spin-polarised): 2.9 min on 8 vCPUs (Intel Xeon).", "NumPy and SciPy, dipolar sum over the spin density: 8 s on 8 vCPUs (Intel Xeon).", "r²SCAN single point with force-theorem magnetic anisotropy, continued from the converged state (12 atoms, 375 k-points, 3,000-point k-mesh for the non-self-consistent bands, spin-polarised): 14 min on 8 vCPUs (Intel Xeon).", "Together these used 2.3 vCPU-hours."]}}